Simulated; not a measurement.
{"formula": "LiCaPuF8", "space_group": "C2", "property": "band gap", "method": {"name": "HSE06, without phonons or spin–orbit coupling", "program": "dft", "known_error": "We have no test on such magnets, and in our tests on four magnetic dioxides of actinides HSE06 missed the measured gap by 0.3 eV on average."}, "notes": ["The least direct gap is taken within one spin.", "Spin–orbit coupling, which is left out, splits a partly filled f shell, and may change this gap markedly.", "Coordinates of k are in the reciprocal axes of the conventional cell.", "The remaining notes are on the crystal's structure and ground state.", "A partly filled 5f shell has several states in r²SCAN, and a calculation can end in one that is up to 0.1 eV per atom above the lowest, with another gap and another ranking of the magnetic orders. An order of the 5f electrons can distort a crystal far more here than it really does: in our tests it strained a cubic one by 3.5%.", "r²SCAN puts the filled 5f levels of plutonium too high and the empty ones too low, so the real gap may be much wider than r²SCAN's, as it was by 1.5 to 2 eV in our tests of three dioxides.", "r²SCAN can choose the wrong magnetic order, or give one to a crystal that really has none."], "caution": "The crystal's structure or ground state is in some doubt; see the notes after the results.", "structure": {"cell": {"a": 6.712, "b": 10.809, "c": 4.991, "beta": 127.82}, "sites": [["Li", "2a", 0, 0, 0], ["Ca", "2b", 0, 0.3, 0.5], ["Pu", "2a", 0, 0.5621, 0], ["F", "4c", 0.1295, 0.7106, 0.3449], ["F", "4c", 0.1499, 0.1285, 0.888], ["F", "4c", 0.2172, 0.404, 0.0033], ["F", "4c", 0.2172, 0.4744, 0.5001]], "relaxed_in": "r²SCAN", "starting_structure": "a calculated one, made by putting other elements into a structure from the Materials Project or the Crystallography Open Database and relaxing it with the learned potential PET-OMat"}, "values": {"band_gap_eV": 3.2, "gap_type": "indirect", "valence_top_at": "Γ", "conduction_bottom_at": "zone-boundary point k = (1, 0, −0.5)", "least_direct_gap_eV": 3.27, "least_direct_gap_at": "Γ", "band_gap_with_spin_orbit_eV": null}, "ground_state": {"method": "r²SCAN", "program": "dft", "energy_above_hull_meV_per_atom": 48, "band_gap_eV": 1.36, "band_gap_with_spin_orbit_eV": 1.22, "magnetic_order": "ferromagnetic", "kind_of_order_is_decided_in_this_method": false}, "notes_on_the_results": {"notes": ["Both edges belong to the majority spin.", "HSE06 with spin–orbit coupling isn't set up here for magnets. The change that the coupling makes in r²SCAN would leave a gap of 3.06 eV, but what it does to this partly filled shell there needn't hold in HSE06.", "The remaining notes are on the crystal's structure and ground state.", "The crystal's relaxation moved far from the starting structure.", "The crystal's relaxation began in space group I-4 with 11 atoms in the primitive cell, and didn't keep that symmetry.", "The ground state's moments on plutonium are the spins alone, without the orbital moments that spin–orbit coupling brings. The real moments on plutonium, and their order, may be quite different, or they may vanish.", "The magnetic order is undecided, since the lowest states are too close to rank with confidence."]}, "run_times": {"this_property": ["HSE06 single point with band energies, 2 runs (11 atoms, 54 k-points, bands at 5 k-points, spin-polarised): 2.2 to 3.6 min each on 16 vCPUs (Intel Xeon).", "PBEsol+U single point, 2 runs (11 atoms, 3×3×3 k-mesh, spin-polarised): 13 to 31 s each on 4 vCPUs (Intel Xeon).", "PBEsol+U search for the lowest filling of the orbitals (11 atoms, 3×3×3 k-mesh, spin-polarised, light settings): 92 s on 4 vCPUs (Intel Xeon).", "Together these used 1.7 vCPU-hours."]}}